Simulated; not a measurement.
{"formula": "Mn4P6N12S", "space_group": "I-43m", "property": "phonon spectrum", "method": {"name": "harmonic phonons by finite displacements in r²SCAN", "program": "The DFT code for the forces and phonopy 4.13 for the dynamical matrices, with our own scripts for the force constants, their interpolation and the sums", "known_error": "In our tests of r²SCAN on magnetic insulators, mostly with a U, the highest optical frequency at Γ, without any longitudinal shift, was typically 1% from the measured one and at worst 35% (17 crystals), and the entropy, which lacks the spins' part, up to 22% too low (4). Those tests had phonopy's usual interpolation, and not this one, which hasn't been tested against measurement. It's least sure for the softest sound waves, which it can make too stiff or too soft, and so for the displacements, above all in layers, chains or molecules."}, "notes": ["The force constants are from frozen waves at 4 distinct wavevectors, on a superlattice that is at least 14 Å across.", "Its magnetic state has less symmetry than its space group, as has any distortion that comes with it, which can split modes, and where it makes two kinds of one named point, the softer is listed.", "The LO–TO splitting is from Born charges and ε∞ found by perturbation theory with PBEsol+U, on the crystal as relaxed in PBEsol+U, with a U of 3.9 eV on Mn, so the longitudinal modes and the highest frequency are less sure than the rest.", "The sums over the modes are given whether or not the crystal survives to each temperature, and leave out anharmonicity, thermal expansion and the spins' part.", "An instability between the calculated wavevectors could be missed, as could a weak one to a uniform strain.", "The Debye temperature is that of a Debye spectrum with the same mean frequency, and can lie far from the usual one, which rests on the sound waves.", "The remaining notes are on the crystal's structure and ground state.", "r²SCAN can choose the wrong magnetic order, or give one to a crystal that really has none."], "caution": "The crystal's structure or ground state is in some doubt; see the notes after the results.", "values": {"has_imaginary_modes": false, "highest_frequency_cm-1": 1164, "optical_frequencies_at_gamma_cm-1": [136, 137, 137, 138, 138, 143, 179, 181, 182, 182, 182, 216, 264, 264, 265, 265, 265, 268, 291, 295, 295, 308, 371, 371, 371, 396, 397, 403, 429, 429, 429, 507, 507, 507, 552, 552, 552, 579, 579, 579, 653, 653, 690, 706, 706, 706, 728, 730, 823, 823, 824, 868, 869, 869, 982, 1029, 1030, 1030, 1044, 1044, 1045, 1130, 1130, 1147, 1147, 1147], "frequencies_at_zone_boundary_cm-1": {"N": [89, 92, 112, 115, 137, 140, 152, 157, 165, 169, 173, 181, 195, 204, 208, 232, 241, 250, 262, 290, 291, 300, 302, 313, 313, 331, 352, 385, 390, 392, 425, 443, 447, 455, 468, 481, 508, 520, 531, 567, 572, 573, 602, 648, 667, 687, 698, 709, 741, 755, 780, 797, 818, 819, 833, 876, 905, 1003, 1009, 1023, 1041, 1048, 1051, 1119, 1132, 1136, 1145, 1154, 1161], "H": [107, 107, 109, 147, 147, 151, 157, 157, 157, 172, 177, 188, 188, 188, 233, 252, 252, 257, 292, 292, 305, 306, 306, 337, 337, 337, 349, 349, 349, 389, 389, 390, 458, 468, 468, 468, 514, 515, 535, 535, 536, 610, 610, 610, 684, 685, 706, 770, 770, 770, 782, 783, 783, 827, 861, 861, 862, 1017, 1018, 1018, 1048, 1048, 1049, 1102, 1127, 1128, 1163, 1163, 1163]}, "dispersion_cm-1": {"(ζ, 0, 0)": {"ζ = 0": [0, 0, 0, 136, 137, 137, 138, 138, 143, 179, 181, 182, 183, 193, 216, 264, 265, 265, 265, 265, 268, 291, 295, 305, 308, 371, 371, 371, 396, 397, 403, 429, 429, 433, 507, 507, 507, 552, 552, 566, 579, 579, 605, 653, 653, 690, 706, 706, 706, 728, 730, 823, 824, 842, 868, 869, 886, 982, 1029, 1030, 1044, 1044, 1045, 1130, 1130, 1143, 1147, 1147, 1147], "ζ = 1/2*": [90, 91, 117, 126, 130, 142, 149, 152, 152, 175, 177, 185, 186, 186, 209, 237, 251, 255, 270, 290, 296, 298, 302, 310, 322, 342, 357, 357, 385, 400, 429, 440, 441, 451, 462, 463, 529, 538, 547, 548, 555, 596, 596, 620, 686, 691, 692, 736, 736, 747, 763, 804, 805, 830, 868, 869, 880, 997, 1022, 1023, 1046, 1047, 1048, 1114, 1123, 1142, 1154, 1155, 1155], "ζ = 1": [107, 107, 109, 147, 147, 151, 157, 157, 157, 172, 177, 188, 188, 188, 233, 252, 252, 257, 292, 292, 305, 306, 306, 337, 337, 337, 349, 349, 349, 389, 389, 390, 458, 468, 468, 468, 514, 515, 535, 535, 536, 610, 610, 610, 684, 685, 706, 770, 770, 770, 782, 783, 783, 827, 861, 861, 862, 1017, 1018, 1018, 1048, 1048, 1049, 1102, 1127, 1128, 1163, 1163, 1163]}, "(ζ, ζ, 0)": {"ζ = 0": [0, 0, 0, 136, 137, 137, 138, 138, 143, 179, 181, 182, 182, 194, 216, 264, 265, 265, 265, 265, 268, 291, 295, 298, 314, 371, 371, 371, 396, 397, 403, 429, 429, 434, 507, 507, 507, 552, 552, 566, 579, 579, 605, 653, 653, 690, 706, 706, 706, 728, 730, 823, 823, 841, 869, 869, 886, 982, 1029, 1030, 1044, 1044, 1045, 1130, 1130, 1143, 1147, 1147, 1147], "ζ = 1/4*": [54, 67, 116, 124, 129, 132, 144, 145, 148, 174, 176, 181, 187, 188, 229, 230, 246, 253, 271, 281, 287, 295, 297, 311, 325, 339, 358, 382, 394, 396, 407, 435, 442, 447, 480, 496, 503, 545, 549, 565, 567, 580, 602, 650, 662, 689, 700, 709, 723, 742, 752, 813, 818, 831, 855, 873, 897, 989, 1021, 1026, 1043, 1046, 1049, 1123, 1131, 1140, 1146, 1150, 1155], "ζ = 1/2": [90, 94, 114, 115, 132, 140, 152, 157, 165, 166, 174, 184, 196, 204, 208, 229, 241, 252, 265, 287, 294, 295, 308, 309, 313, 331, 352, 386, 390, 391, 425, 443, 447, 455, 468, 481, 508, 520, 531, 568, 572, 573, 602, 648, 667, 687, 697, 710, 741, 756, 778, 797, 817, 819, 834, 876, 905, 1003, 1009, 1024, 1042, 1047, 1052, 1119, 1132, 1135, 1145, 1154, 1161]}, "(ζ, ζ, ζ)": {"ζ = 0": [0, 0, 0, 136, 137, 137, 138, 138, 143, 179, 181, 182, 182, 193, 216, 264, 265, 265, 265, 265, 268, 291, 295, 300, 313, 371, 371, 371, 396, 397, 403, 429, 429, 434, 507, 507, 507, 552, 552, 566, 579, 579, 605, 653, 653, 690, 706, 706, 706, 728, 730, 823, 824, 842, 868, 869, 886, 982, 1029, 1030, 1044, 1044, 1045, 1130, 1130, 1143, 1147, 1147, 1147], "ζ = 1/2*": [113, 115, 115, 115, 118, 132, 132, 132, 178, 178, 182, 198, 199, 199, 213, 228, 231, 274, 274, 274, 277, 297, 297, 300, 301, 309, 379, 387, 387, 388, 439, 439, 439, 493, 493, 493, 509, 514, 514, 514, 572, 572, 646, 646, 646, 698, 698, 699, 757, 759, 759, 820, 821, 821, 829, 831, 935, 1010, 1010, 1011, 1036, 1053, 1053, 1132, 1132, 1132, 1148, 1148, 1148], "ζ = 1": [107, 107, 109, 147, 147, 151, 157, 157, 157, 172, 177, 188, 188, 188, 233, 252, 252, 257, 292, 292, 305, 306, 306, 337, 337, 337, 349, 349, 349, 389, 389, 390, 458, 468, 468, 468, 514, 515, 535, 535, 536, 610, 610, 610, 684, 685, 706, 770, 770, 770, 782, 783, 783, 827, 861, 861, 862, 1017, 1018, 1018, 1048, 1048, 1049, 1102, 1127, 1128, 1163, 1163, 1163]}}, "density_of_states": {"bin_width_cm-1": 100, "percent_of_modes": [2, 18, 12, 11, 9, 9, 7, 7, 7, 1, 8, 9]}, "mean_frequency_cm-1": 540, "mean_frequency_by_element_cm-1": {"Mn": 189, "P": 583, "N": 660, "S": 250}, "debye_temperature_of_the_mean_frequency_K": 1036, "widest_gap_cm-1": 49, "branch_groups": [{"branches": 57, "range_cm-1": [0, 935], "kinetic_energy_percent": {"N": 46, "P": 28, "Mn": 21}}, {"branches": 3, "range_cm-1": [982, 1030], "kinetic_energy_percent": {"N": 81, "P": 19}}, {"branches": 3, "range_cm-1": [1036, 1053], "kinetic_energy_percent": {"N": 84, "P": 16}}, {"branches": 6, "range_cm-1": [1102, 1164], "kinetic_energy_percent": {"N": 85, "P": 15}}], "zero_point_energy_meV_per_atom": 100.5, "vibrational_free_energy_meV_per_atom": {"50 K": 100, "100 K": 100, "200 K": 94, "298 K": 83, "600 K": 19, "1000 K": -116}, "vibrational_entropy_J_per_K_mol_atoms": {"50 K": 0.6, "100 K": 2.8, "200 K": 8.4, "298 K": 13.6, "600 K": 26.4, "1000 K": 37.8}, "isochoric_heat_capacity_J_per_K_mol_atoms": {"50 K": 1.6, "100 K": 5.2, "200 K": 11.0, "298 K": 15.1, "600 K": 21.1, "1000 K": 23.4}, "isochoric_specific_heat_at_298_K_J_per_g_K": 0.572, "mean_on_site_force_constant_N_per_m": {"Mn": 145, "P": 765, "N": 445, "S": 131}, "rms_displacement_along_one_axis_at_298_K_Å": {"Mn": 0.079, "P": 0.055, "N": 0.071, "S": 0.084}, "rms_displacement_along_one_axis_at_0_K_Å": {"Mn": 0.044, "P": 0.037, "N": 0.051, "S": 0.05}}, "structure": {"cell": {"a": 8.31}, "sites": [["Mn", "8c", 0.1669, 0.1669, 0.1669], ["P", "12d", 0.25, 0.5, 0], ["N", "24g", 0.1424, 0.1424, 0.4182], ["S", "2a", 0, 0, 0]], "relaxed_in": "r²SCAN", "starting_structure": "a guess, made by putting other elements into another crystal's structure, and relaxing or resizing it with learned potentials"}, "ground_state": {"method": "r²SCAN", "program": "dft", "energy_above_hull_meV_per_atom": 0, "magnetic_order": "antiferromagnetic"}, "notes_on_the_results": {"notes": ["For the interpolation, each force constant, apart from the dipoles' part, which is summed by Ewald's method, is shared among its pair's periodic images, with weights that fall as the seventh power of their distance, and the shares are then adjusted to meet Born and Huang's conditions of rotational invariance and zero stress. That leaves the modes at the superlattice's own wavevectors as they were calculated.", "The optical frequencies at Γ are without the shift of the longitudinal modes, which takes none above the highest.", "The zone's boundary is listed only where a wave doubles the cell. The softest mode there has 52% of its kinetic energy on Mn, 26% on P and 22% on N. Mn moves furthest.", "The forces are those of its calculated antiferromagnetic order at 0 K.", "The dispersion's lines are in the reciprocal axes of the conventional cell, and run from Γ up to the wave that doubles the primitive cell. A point with * is interpolated, which is least sure for the lowest branches, and can make a real mode imaginary, or an imaginary one real. At ζ = 0 the longitudinal modes have their shift for that direction. The moments make some equivalent directions unlike. Each line is only one of those, and its indices don't say which.", "The remaining notes are on the crystal's structure and ground state.", "Without a U, the gap in r²SCAN of a compound with moments on an open d shell can be several times too narrow."]}, "run_times": {"this_property": ["r²SCAN single point (23 atoms, 4×4×4 k-mesh, spin-polarised): 44 s on 4 vCPUs (AMD EPYC).", "r²SCAN single point, 87 runs (spin-polarised): from 19 s (23 atoms, 4×4×4 k-mesh) to 49 s (46 atoms, 32 k-points) on 16 vCPUs (AMD EPYC), summing to 51 min.", "PBEsol+U single point (23 atoms, 32 k-points, spin-polarised): 20 s on 4 vCPUs (AMD EPYC).", "PBEsol+U single point (23 atoms, 5×5×5 k-mesh, spin-polarised): 14 s on 16 vCPUs (AMD EPYC).", "PBEsol+U relaxation (23 atoms, 32 k-points, spin-polarised, 5 steps): 15 s on 16 vCPUs (AMD EPYC).", "PBEsol+U single point with band energies, 2 runs (23 atoms, 5×5×5 k-mesh, spin-polarised): 20 s (bands at 26 k-points) and 33 s (bands at 54 k-points) on 16 vCPUs (AMD EPYC).", "PBEsol+U DFPT permittivity and Born charges with their ground state (23 atoms, 32 k-points, further k-points of its own for the field's response, spin-polarised): 26 s on 16 vCPUs (AMD EPYC).", "phonopy, phonon spectrum and thermal properties from given force constants (23 atoms): 6 s on 4 vCPUs (AMD EPYC).", "phonopy, phonon spectrum and thermal properties from given force constants (23 atoms): 31 s on 1 vCPU (Intel Xeon).", "phonopy, phonon density of states from given force constants (23 atoms): 7 s on 1 vCPU (Intel Xeon).", "phonopy, phonon dispersion from given force constants (23 atoms): 1 s on 1 vCPU (Intel Xeon).", "Together these used 14 vCPU-hours."]}}